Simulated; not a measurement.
{"formula": "Ti6ZnAl", "space_group": "P4/mmm", "property": "plasma frequency and Fermi velocity", "method": {"name": "r²SCAN", "program": "The DFT code and BoltzTraP2 26.3.1", "known_error": "In our tests on 28 metals, its plasma frequencies missed the measured ones by 13% in the median and were mostly too high, most of all in the magnets Fe and FeSn, at 1.7 and 2.6 times the measured."}, "notes": ["BoltzTraP2 interpolated the bands from 369 irreducible k-points. The sums over the Fermi surface are at 300 K, without spin–orbit coupling. The plasma frequency is Drude's, unscreened. All electrons are taken to have one mean free path λ, which isn't calculated. Correlations that make electrons heavier are left out.", "These are the figures of the magnetic order that is given, and can change much with that order.", "The remaining notes are on the crystal's structure and ground state.", "r²SCAN can give a metal moments that are too large, or that the real one lacks, and can choose the wrong order."], "structure": {"cell": {"a": 4.041, "c": 8.023}, "sites": [["Ti", "1a", 0, 0, 0], ["Ti", "1b", 0, 0, 0.5], ["Ti", "4i", 0, 0.5, 0.2491], ["Zn", "1c", 0.5, 0.5, 0], ["Al", "1d", 0.5, 0.5, 0.5]], "relaxed_in": "r²SCAN", "starting_structure": "a calculated one from the Alexandria database"}, "values": {"plasma_frequency_eV": 2.55, "rms_fermi_velocity_1e5_m_per_s": 2.18, "resistivity_times_mean_free_path_1e-16_ohm_m2": 17.6, "lowest_plasma_frequency_eV": 2.48, "highest_plasma_frequency_eV": 2.68, "resistivity_times_mean_free_path_along_best_axis_1e-16_ohm_m2": 15.8, "resistivity_times_mean_free_path_along_worst_axis_1e-16_ohm_m2": 18.6}, "ground_state": {"method": "r²SCAN", "program": "dft", "energy_above_hull_meV_per_atom": 20, "magnetic_order": "antiferromagnetic"}, "notes_on_the_results": {"notes": ["The plasma frequency is 2.48 eV in the ab plane and 2.68 along c, with a root mean square of 2.55. On their own k-mesh, these sums have 0.85 states per eV and atom at the Fermi level.", "The resistivity times λ is 18.6 × 10⁻¹⁶ Ω m² in the ab plane and 15.8 along c, with a harmonic mean of 17.6."]}, "run_times": {"this_property": ["r²SCAN single point with band energies, 5 runs (8 atoms, 648 k-points, spin-polarised): from 20 s (bands at 160 k-points) to 30 s (bands at 320 k-points) on 16 vCPUs (AMD EPYC), summing to 1.9 min.", "BoltzTraP2, band interpolation and Boltzmann transport, 3 runs (8 atoms): from 5 s (12 bands, 65 irreducible k-points) to 10 s (14 bands, 369 irreducible k-points) on 4 vCPUs (Intel Xeon), summing to 20 s.", "Together these used 33 vCPU-minutes."]}}